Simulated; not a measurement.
{"formula": "Ta3Mo", "space_group": "Immm", "property": "relaxed structure and formation energy", "method": {"name": "r²SCAN", "program": "dft", "known_error": "On alloys and other crystals with few anions or none in our tests, it missed measured formation enthalpies by 0.05 eV per atom and volumes by 1.5% on average. Its competing phases and elements may have used one too. Put on one zero, their energies agreed within 0.13 meV per atom in nine of ten, but about one magnetic run in fifty ended in another state."}, "notes": ["A learned potential took the relaxation's first steps, and DFT finished it. No distortion of lower symmetry was looked for, except any that an order of spins or orbitals brings, so the crystal may be unstable against one.", "The values with spin–orbit coupling rest on a further run, with no atom moved. All the others leave it out.", "The hull is built from a list of measured and predicted phases of these elements, in the same method. Most of those were relaxed by a learned potential and then loosely by DFT, which in a few left the potential's cell as it was.", "In our tests the cohesive energies of 22 transition metals missed by 0.4 eV per atom on average, and a compound carries its elements' errors in proportion.", "The states at the Fermi level are averaged over about 0.1 eV.", "A label such as Ta1 counts that element's sites, in the structure's order.", "The formation energy is relative to bcc Ta and bcc Mo."], "structure": {"cell": {"a": 3.245, "b": 4.627, "c": 9.251}, "sites": [["Ta", "2a", 0, 0, 0], ["Ta", "4j", 0.5, 0, 0.2612], ["Mo", "2c", 0.5, 0.5, 0]], "relaxed_in": "r²SCAN", "before_relaxation": {"source": "a calculated one from the Alexandria database", "space_group": "Immm", "cell": {"a": 3.257, "b": 4.646, "c": 9.278}, "sites": [["Ta", "2a", 0, 0, 0], ["Ta", "4j", 0.5, 0, 0.2598], ["Mo", "2c", 0.5, 0.5, 0]]}}, "values": {"formation_energy_eV_per_atom": -0.117, "energy_above_hull_meV_per_atom": 7, "cohesive_energy_eV_per_atom": 7.49, "band_gap_eV": 0.0, "states_at_fermi_level_per_eV_per_atom": 0.88, "unenhanced_sommerfeld_coefficient_mJ_per_K2_per_mol_of_atoms": 2.07, "density_g_per_cm3": 15.28, "volume_Å3_per_atom": 17.36, "magnetic_order": "none", "formation_energy_with_spin_orbit_eV_per_atom": -0.123, "band_gap_with_spin_orbit_eV": 0.0, "states_at_fermi_level_with_spin_orbit_per_eV_per_atom": 0.89, "dimensions_of_bonding": 3, "is_polar": false, "nearest_neighbours_Å": {"Ta–Mo": 2.74}, "neighbours": {"Ta1": "4 Mo at 2.83 Å and 10 Ta (4 at 2.91, 4 at 3.20 and 2 at 3.24 Å)", "Ta2": "4 Mo (2 at 2.74 and 2 at 3.35 Å) and 10 Ta at 2.83 to 3.24 Å", "Mo": "12 Ta (4 at 2.74, 4 at 2.83 and 4 at 3.35 Å) and 2 Mo at 3.24 Å"}, "lowest_mixture_of_other_formulas": [{"formula": "Ta5Mo2", "space_group": "C2/m", "share_of_atoms": 0.875, "formation_energy_eV_per_atom": -0.141, "structure_is_from": "Alexandria"}, {"formula": "Ta", "space_group": "P-42_1m", "share_of_atoms": 0.125, "formation_energy_eV_per_atom": -0.01, "lies_below_the_elements_reference": true, "structure_is_from": "the Materials Project"}], "energy_above_that_mixture_meV_per_atom": 7}, "notes_on_the_results": {"notes": ["Another structure of this formula, one built by analogy with a form of Ta₃W, in space group Fm-3m, lies 51 meV per atom above the crystal.", "The relaxed crystal is itself among the listed phases, one from Alexandria.", "No lower state came from starting with parallel or opposed spins."]}, "run_times": {"relaxation_and_ground_state": ["The learned potential PET-MAD, first guess at the structure, which DFT may not use (4 atoms): 16 s on 4 vCPUs (AMD EPYC).", "r²SCAN single point, 10 runs: from 4 s (4 atoms, 480 k-points, light settings) to 29 s (8 atoms, 240 k-points, spin-polarised, light settings) on 4 vCPUs, summing to 1.8 min.", "r²SCAN relaxation (4 atoms, 540 k-points, 6 steps): 7 s on 4 vCPUs (Intel Xeon 6975P-C).", "r²SCAN relaxation (4 atoms, 3,000 k-points, 6 steps): 4 s on one H100 GPU.", "r²SCAN single point with band energies (4 atoms, 648 k-points, bands at 438 k-points): 9 s on 4 vCPUs (AMD EPYC 9R45).", "r²SCAN single point with density of states (4 atoms, 2,000 k-points): 25 s on 4 vCPUs (Intel Xeon).", "r²SCAN+SOC single point with density of states (4 atoms, 2,000 k-points): 22 s on 16 vCPUs (Intel Xeon).", "Together these used 17 vCPU-minutes and 4 s of an H100."]}}